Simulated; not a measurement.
{"formula": "LiYbW2O8", "space_group": "P2/c", "property": "the electronic and static permittivities, Born charges and optical vibrations at Γ", "method": {"name": "the dielectric response, starting from the crystal as relaxed in BLYP", "program": "our DFT code", "in_general": "Perturbation theory gives the electronic permittivity and, except in most magnets, the Born charges. Where it can't take the ground state's functional, another stands in. Harmonic vibrations give the ions' part. Against measurements, r²SCAN's electronic permittivity was typically 5% off (HSE06's 2%), at worst 31% high or 66% low, and the top frequency 3%. Across 120 crystals, r²SCAN's static permittivity was typically 4% off below 20, and 21% above. Our DFT code gives the electrons' response and force constants. A repeat uses VASP. Our own scripts take slopes where runs give only forces or Berry phases, impose symmetry and sum rules, find the modes, and apply Gonze and Lee's formulas."}, "structure": {"cell": {"a": 5.03, "b": 6.155, "c": 11.105, "beta": 115.56}, "sites": [["Li", "2e", 0, 0.2573, 0.25], ["Yb", "2f", 0.5, 0.8319, 0.25], ["W", "4g", 0.2646, 0.325, 0.0167], ["O", "4g", 0.1621, 0.395, 0.5979], ["O", "4g", 0.2282, 0.1345, 0.1322], ["O", "4g", 0.282, 0.1517, 0.8883], ["O", "4g", 0.3436, 0.4023, 0.3901]], "relaxed_in": "BLYP", "starting_structure": "a calculated one from the Materials Project"}, "values": {"electronic_permittivity": null, "static_permittivity": null, "refractive_index": null, "birefringence": null, "lowest_optical_vibration_at_Γ_in_cm⁻¹": null, "highest_vibration_at_Γ_without_the_longitudinal_shift_in_cm⁻¹": null, "highest_vibration_at_Γ_with_the_longitudinal_shift_in_cm⁻¹": null}, "notes_on_the_results": {"notes": ["Permittivity: no result. This run in BLYP, on its own k-mesh, didn't regain the gap that the ground state's run has.", "This tool's values wouldn't have counted in any case. In BLYP the least direct gap is only 0.13 eV, which is under the limit that we set for relying on the response to a field."]}, "run_times": {"this_calculation": ["Our DFT code, BLYP DFPT Γ-point phonons, permittivity and Born charges with their ground state, stopped by an error (48 atoms, 64 k-points, spin-polarised): 4.4 min on 32 vCPUs (AMD EPYC)."]}}